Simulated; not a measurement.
{"formula": "ScAu4Zn2Al", "space_group": "R-3m", "property": "orbital make-up of the electronic states", "method": {"name": "r²SCAN, with Löwdin's projections of the states", "program": "our DFT code", "known_error": "In our tests on 61 crystals, our DFT code and VASP agreed within 0.05 eV on a centre and 1 point on a share nine times in ten, but another choice of orbitals often changes a share by 10 to 60% of itself, and typically moves a centre by 0.1 eV, or by 0.3 for an early metal's d and 0.7 for a metal's p."}, "notes": ["Our DFT code projects the states on free atoms' orbitals, made orthogonal by Löwdin's method, and our own script averages over energy, so counts and shares are approximate.", "A shell's centre is the mean energy of the middle 80% of its filled states, over all its element's atoms, and its marks are the means around their 10% and 90% points. Its count includes its share of the bonds, so a formally empty shell has one too.", "In our tests against measurement (in arXiv:1505.05245 and arXiv:2007.11150), r²SCAN put the d states of Zn and Cd 1.6 to 3.2 eV too high.", "Energies are from the Fermi level, and states are counted down to −12 eV, or −17 for Sc 3d, Zn 3d and Al 3p. A shell may have gaps between its marks, so its centre is a mean and needn't be a level. Weight in a distant band can pull a mark far out, and the centre too.", "Densities of states are of both spins, and are converged to about 5%, except beside narrow peaks and in dips. Those at the Fermi level are averaged over about 0.1 eV, so beside a steep edge they take in its tail.", "The d shell of Sc is wide enough to take in part of the neighbours' states, so its weight in the filled states and at the Fermi level can be too high.", "These states are calculated without spin–orbit coupling, which would split Au 5d."], "caution": "Some of these results are doubtful; see the notes after them.", "structure": {"cell": {"a": 4.48, "c": 23.123}, "sites": [["Sc", "3a", 0, 0, 0], ["Au", "6c", 0, 0, 0.1291], ["Au", "6c", 0, 0, 0.3869], ["Zn", "6c", 0, 0, 0.2553], ["Al", "3b", 0, 0, 0.5]], "relaxed_in": "r²SCAN", "starting_structure": "a calculated one from the Alexandria database"}, "values": {"filled_shells": {"Sc 3d": {"electrons_per_atom": 2.0, "centre_eV": -2.57, "lower_mark_eV": -6.6, "upper_mark_eV": -0.2}, "Au 5d": {"electrons_per_atom": 9.7, "centre_eV": -5.34, "lower_mark_eV": -7.0, "upper_mark_eV": -3.9}, "Zn 3d": {"electrons_per_atom": 10.0, "centre_eV": -7.82, "lower_mark_eV": -8.1, "upper_mark_eV": -6.7}, "Al 3p": {"electrons_per_atom": 2.7, "centre_eV": -4.64, "lower_mark_eV": -8.3, "upper_mark_eV": -0.9}}, "states_at_the_fermi_level_per_eV_per_atom": 0.34, "mean_states_per_eV_per_atom_in_ranges_from_the_fermi_level": {"−1.5 to 0 eV": 0.31, "−0.3 to 0 eV": 0.34, "0 to 0.3 eV": 0.37, "0 to 1.5 eV": 0.37}, "shares_at_the_fermi_level_percent": {"Sc 3d": 35, "Au 5d": 10, "Al 3p": 10, "Zn 3d": 1, "the rest": 44}, "states_at_the_fermi_level_per_eV_per_atom_of_its_element": {"Sc 3d": 0.95, "Au 5d": 0.069, "Zn 3d": 0.007, "Al 3p": 0.27}}, "ground_state": {"method": "r²SCAN", "program": "our DFT code", "energy_above_hull_meV_per_atom": 74, "magnetic_order": "none"}, "notes_on_the_results": {"notes": ["Within 1.5 eV of the Fermi level the density of states, per eV and atom and averaged over about 0.1 eV, is highest (0.56) at the upper end of that range. Within 1.5 eV of the Fermi level it is lowest (0.24) at +1.10 eV.", "The rest of the states lies in shells that aren't named, such as most elements' outer s, or in no orbital, as between the atoms. At the Fermi level it is so large that the named shells are a poor description. Most metals' empty p shells aren't projected on, so their neighbours' counts and shares take in part of that weight."]}, "run_times": {"this_property": ["Our DFT code, r²SCAN single point with density of states (8 atoms, 9×9×9 k-mesh, 17×17×17 k-mesh for the density of states): 26 s on 16 vCPUs (AMD EPYC)."]}}